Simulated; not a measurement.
{"formula": "K2ScNp3O12", "space_group": "R-3m", "property": "magnetic ground state among collinear orders", "method": {"name": "r²SCAN", "program": "dft", "known_error": "On compounds of Ce, Yb and the actinides in our tests, it told rightly whether a magnet has a net moment or is an antiferromagnet in 29 of 41, and gave moments to 30 of 43 that have no magnetic order."}, "notes": ["The moments are spins alone, and a site's is that within a sphere whose radius is about 0.4 of its atom's shortest bond.", "A label such as O1 counts that element's sites, in the structure's order.", "The values with spin–orbit coupling rest on a further run, with no atom moved and the spins started along c. All the others leave it out. A small change in an actinide's spin doesn't show that the coupling matters little.", "The polarisation is averaged over about 0.1 eV.", "A partly filled 5f shell has several states in r²SCAN, and a calculation can end in one that is up to 0.1 eV per atom above the lowest, with another gap and another ranking of the magnetic orders.", "The moments on neptunium are the spins alone, without the orbital moment, which opposes the spin and is usually as large or larger. The real moments on neptunium, and their order, may be quite different, or they may vanish.", "r²SCAN can give a metal moments that are too large, or that the real one lacks, and can choose the wrong order."], "caution": "Some of these results are doubtful; see the notes after them.", "structure": {"cell": {"a": 7.874, "c": 17.935}, "sites": [["K", "6c", 0, 0, 0.3423], ["Sc", "3a", 0, 0, 0], ["Np", "9d", 0.5, 0, 0.5], ["O", "18h", 0.1252, 0.8748, 0.1932], ["O", "18h", 0.1283, 0.8717, 0.9362]], "relaxed_in": "r²SCAN", "starting_structure": "a calculated one from the Alexandria database"}, "values": {"magnetic_order": "ferrimagnetic", "kind_of_order_is_decided_in_this_method": false, "net_moment_μB_per_formula_unit": 0.0, "site_moments_μB": {"Np": [0.49, -0.94], "O1": [0.01, -0.01], "O2": [0.04, -0.02]}, "spin_polarisation_at_fermi_level_percent": 100, "whole_band_gap_of_the_insulating_spin_eV": 1.37, "with_spin_orbit": {"sizes_of_spin_moments_μB": {"Np": {"from": 0.44, "to": 0.88}}}, "without_it_on_the_same_k_points": {"sizes_of_spin_moments_μB": {"Np": {"from": 0.49, "to": 0.94}}}, "list_of_orders": [{"order": "spins opposed in none of the Np–Np pairs at 3.93 Å, all at 6.39 Å and none at 6.81 Å", "energy_meV_per_magnetic_atom": -0.1}, {"order": "parallel spins", "energy_meV_per_magnetic_atom": 0}, {"order": "spins opposed in 2/3 of the Np–Np pairs at 3.93 Å, 2/3 at 6.39 Å and 1/3 at 6.81 Å", "energy_meV_per_magnetic_atom": 0.7}, {"order": "spins opposed in 2/3 of the Np–Np pairs at 3.93 Å, 1/3 at 6.39 Å and 1/3 at 6.81 Å", "energy_meV_per_magnetic_atom": 0.7}, {"order": "the ground state's order (spins opposed in 2/3 of the Np–Np pairs at 3.93 Å, 2/3 at 6.39 Å and 2/3 at 6.81 Å)", "energy_meV_per_magnetic_atom": 0.8}]}, "ground_state": {"method": "r²SCAN", "program": "dft", "energy_above_hull_meV_per_atom": 90}, "notes_on_the_results": {"notes": ["By their coarse meshes of k-points, the list's energies can be several meV off.", "The magnetic order is undecided, since the lowest states are too close to rank with confidence. One of them has a net moment of 2.0 μB per formula unit, and the values are for another. Spins are opposed in 2/3 of the Np–Np pairs at 3.94 Å.", "This is the lowest state found from seven collinear starts. The list's distances and energies, per Np, are from rougher runs with fewer k-points, on the structure to which parallel spins first relaxed. With the two compared states relaxed and with the full k-points, this state lies 3.6 meV per Np below parallel spins. The order that is lowest in the list has no final run to set against this one, so the pattern of the opposed spins is in doubt. The list leaves out further states, from +0.8 up.", "Parallel spins gain 8.7 meV per Np by a distortion that changes the crystal's symmetry, to which an opposed order led, and the comparison allows for that. Much of that gain may come from another filling of the f orbitals, and not from the atoms' moves.", "A distortion to a lower symmetry strains the crystal by up to 0.3% and shifts atoms by up to 0.04 Å, which is averaged out in the structure that is given. Before that averaging, 2/3 of Np has 6 O (2 at 1.92, 2 at 2.07 and 2 at 2.10 Å) and 1/3 has 6 O (2 at 1.92 and 4 at 2.13 Å).", "The ground state's Fermi level lies about 0.2 eV above a gap of about 0.5 eV, with 2 electrons between them for every 18 atoms, and less than 0.1 eV below a gap of about 1.1 eV, with 1 hole between them for every 18 atoms. It is a half-metal, with its gap in the spin of the negative moments. r²SCAN puts the filled 5f levels of neptunium too high and the empty ones too low, which can close a gap, and then makes its magnetic order and spin polarisation unreliable. Such salts are usually insulators, so the real crystal may well have a gap."]}}